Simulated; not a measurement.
{"material": "amorphous SiO₂/largely crystalline HfO₂ with an oxide layer of 75% Li and 25% Sc", "family": "dipole layers between amorphous silica and largely crystalline hafnia", "design": {"dopant": "Li", "codopant": "Sc", "share": 25}, "added_cations_1e14_per_cm2": {"Li": 5.44, "Sc": 1.81}, "method": "Learned potentials made this structure. NEP89 quenched the two films, and PET-MAD relaxed them, and then, with every mass set to 25 u, melted the middle of the stack at 5000 K, held it at 3200 K for 4.5 ps, cooled it to 1400 K in 9 ps and then to 100 K, and relaxed it. r²SCAN at 500 eV (PAW, Γ point, dipole correction) then relaxed it for up to 12 steps, towards 0.12 eV/Å. Atoms tagged 0 stayed where the potentials put them, and those tagged 2 moved as one body. The undoped stacks' and crystalline oxides' values were calculated beforehand in the DFT code, with the same PAW files. A threshold shift is the vacuum step of a blank, which is the same stack with a layer of HfO₂, less this stack's.", "check_against_measurements": "This method missed its check: for six elements, differences between mean shifts were 0.32 V off, where 0.25 was allowed and predicting no change gives 0.44. That supports a large change's direction, and not its size. The other quantities are unchecked. No measured shift was compared for Li. Measured with Sc alone, in other stacks: −0.05 V for a whole film of its oxide, with fixed charge taken out (Adachi et al., ECS Transactions 11(4), 157, 2007).", "limits": "There is no silicon channel, gate metal or fixed charge, and the layer was put at the interface by hand. The potentials have no explicit long-range electrostatics. PET-MAD's energies favour large dipoles more than r²SCAN's do, so it probably exaggerates differences between layers. The slab's free faces can set its gap. The melt's height is fixed by an assumed volume for each oxide, which the added thickness mostly repeats.", "note": "This is one small glass. Its step scatters from glass to glass by 0.6 to 1.2 V, depending on the layer, so only the mean of many is a prediction. A state's shares are as the DFT code divides it among the atoms, and another division would give other shares.", "zero_of_the_shifts": "The blank only adds HfO₂ to HfO₂, which should shift nothing, yet its vacuum step lies 0.26 ± 0.05 V from that of the stack with no layer, for an unknown cause. So the zero of these shifts is unsure by about that much, and those from the blank were mostly more negative than the measured ones.", "threshold_shift_of_all_cells_V": {"mean": -0.676, "standard_error": 0.066, "cells": 127, "mean_from_the_stack_with_no_layer": -0.414}, "r2SCAN": {"vacuum_step_hafnia_less_silica_eV": 0.39, "slab_gap_eV": 3.478, "highest_filled_state_shares": {"O": 0.95, "Si": 0.0, "Hf": 0.05, "Li": 0.01, "Sc": 0.0}, "lowest_empty_state_shares": {"O": 0.18, "Si": 0.02, "Hf": 0.0, "Li": 0.01, "Sc": 0.78}, "threshold_shift_V": -1.444, "largest_force_left_eV_per_angstrom": 0.105, "dopants": {"Li": {"effective_coordination_number": 2.73, "oxygen_bond_angstrom": 1.888, "share_of_its_oxygens_on_Si": 0.71, "share_of_its_oxygens_on_Hf": 0.36}, "Sc": {"effective_coordination_number": 3.64, "oxygen_bond_angstrom": 2.007, "share_of_its_oxygens_on_Si": 0.43, "share_of_its_oxygens_on_Hf": 0.57}}, "Si_O_Si_bridges": 43, "oxygens_on_one_Si": 10, "O_O_bonds": 0}, "structure_from_the_learned_potentials": {"cell_angstrom": [10.5, 10.5, 28.0], "elements": "O Si O O O Si Si Si Si O O Si O O Si O O Si O O O Si O O O O O Si Si Si O O O O O Si O Si O Si O O O Si Si O O O Si Si O O Si O Si O O O O O O Si O O Si O O O O O O Si Hf O O Hf O Hf O Hf O O Hf O Hf O O O O O Hf Hf Hf O O Hf O O O Hf O Hf O Hf O O O O Hf Hf Hf Hf O Hf O O O Hf O O O O O Hf O Hf O O O O Hf O O O O Hf O O O O O Hf O O Li O O Li Li Li Sc Li Li O Sc O O O", "tags": "00010110100001111010110111100011010001011100000110011110100001100101011122221121112222111111222122112222111122111222211221212211111221112122221111111111111111", "positions_angstrom": [[9.705, 2.914, 5.352], [5.353, 4.503, 6.762], [2.316, 9.972, 5.876], [6.082, 3.977, 10.818], [0.91, 6.389, 7.692], [8.517, 4.771, 13.678], [4.967, 1.137, 11.694], [0.956, 6.766, 6.093], [2.49, 7.278, 11.398], [6.154, 0.969, 7.958], [7.594, 1.298, 5.79], [10.492, 2.656, 8.502], [0.578, 3.699, 7.406], [7.762, 8.863, 10.065], [4.971, 3.97, 12.046], [1.549, 7.43, 10.021], [2.243, 10.233, 10.312], [9.18, 1.547, 6.128], [5.363, 9.622, 9.754], [6.654, 5.392, 6.383], [1.009, 3.449, 11.77], [2.313, 10.166, 11.939], [1.204, 1.643, 8.88], [1.13, 0.398, 12.741], [9.128, 6.799, 10.424], [5.144, 2.434, 12.643], [9.496, 1.741, 12.112], [7.882, 5.614, 7.388], [3.874, 9.891, 6.413], [2.011, 6.292, 8.878], [7.703, 6.126, 13.62], [6.409, 6.409, 9.932], [5.508, 2.968, 6.245], [1.888, 5.935, 12.122], [10.183, 0.298, 5.779], [0.75, 9.684, 6.342], [4.953, 0.424, 5.71], [7.818, 7.256, 9.657], [9.308, 1.839, 7.727], [2.074, 4.529, 11.278], [10.195, 10.275, 10.167], [3.512, 3.877, 11.372], [0.666, 5.363, 5.27], [6.073, 1.426, 6.392], [3.725, 6.947, 6.575], [9.153, 5.271, 6.544], [5.13, 4.514, 8.383], [1.978, 4.902, 9.666], [9.927, 3.178, 11.485], [10.303, 4.247, 6.085], [4.221, 5.457, 6.118], [9.827, 3.222, 9.859], [0.993, 0.096, 9.309], [5.431, 5.472, 16.168], [6.314, 4.798, 9.484], [3.804, 10.355, 7.977], [6.429, 0.428, 11.626], [2.442, 7.147, 5.639], [4.506, 8.368, 6.338], [0.769, 9.697, 7.975], [0.193, 8.203, 5.876], [6.473, 9.416, 10.997], [6.326, 8.351, 12.135], [7.91, 7.113, 8.039], [4.909, 0.551, 8.927], [3.984, 7.159, 11.003], [7.689, 4.542, 8.61], [4.556, 1.551, 10.135], [3.37, 6.848, 8.172], [3.791, 0.19, 12.323], [9.078, 4.342, 12.178], [9.986, 0.409, 12.898], [0.95, 6.604, 22.292], [0.942, 2.601, 20.724], [0.95, 5.127, 20.908], [4.448, 1.35, 22.304], [9.577, 3.739, 19.148], [8.728, 2.337, 15.614], [2.7, 5.453, 22.724], [0.87, 3.013, 18.379], [4.858, 9.308, 16.882], [9.702, 4.793, 14.807], [6.198, 4.013, 21.198], [6.2, 0.201, 22.73], [0.946, 1.346, 22.304], [7.946, 10.38, 20.91], [3.829, 3.328, 16.815], [2.716, 3.862, 19.166], [6.367, 9.243, 19.066], [2.018, 8.555, 12.328], [4.211, 2.517, 18.527], [0.004, 6.057, 16.178], [7.949, 6.602, 22.294], [4.445, 7.85, 20.716], [0.948, 10.382, 20.902], [8.004, 7.951, 18.523], [2.697, 2.643, 22.678], [7.943, 2.603, 20.718], [10.183, 7.818, 15.047], [0.991, 10.309, 18.53], [6.201, 7.892, 22.672], [7.948, 1.351, 22.302], [4.449, 10.378, 20.915], [2.698, 4.011, 21.202], [5.986, 3.954, 19.038], [1.86, 5.996, 15.41], [7.807, 3.389, 17.087], [7.875, 8.912, 16.722], [6.198, 9.264, 21.2], [9.697, 9.267, 21.188], [6.464, 0.044, 16.884], [6.739, 5.122, 17.574], [9.639, 9.16, 19.112], [4.449, 6.597, 22.299], [2.692, 7.895, 22.669], [9.691, 2.647, 22.68], [7.944, 7.852, 20.709], [1.564, 6.74, 18.848], [6.762, 1.126, 15.306], [9.699, 5.458, 22.722], [4.448, 5.126, 20.909], [0.96, 5.109, 17.797], [9.699, 7.898, 22.659], [4.613, 8.199, 18.456], [4.445, 2.599, 20.719], [2.697, 9.264, 21.194], [2.612, 8.953, 19.077], [9.578, 0.612, 14.482], [8.518, 6.241, 17.491], [0.493, 7.619, 17.59], [9.638, 9.526, 15.851], [9.7, 0.203, 22.72], [6.198, 5.451, 22.722], [8.5, 0.823, 17.084], [2.364, 1.36, 18.469], [8.299, 2.175, 18.662], [2.694, 0.201, 22.723], [3.369, 6.603, 17.998], [7.948, 5.13, 20.907], [0.95, 7.852, 20.705], [6.195, 2.644, 22.673], [9.696, 4.015, 21.203], [6.189, 6.841, 18.518], [9.369, 9.431, 12.58], [6.089, 2.459, 14.31], [10.45, 2.726, 16.607], [6.035, 1.433, 18.267], [6.106, 5.643, 14.456], [7.81, 7.879, 13.208], [1.427, 7.339, 14.176], [3.422, 5.222, 16.442], [4.681, 7.781, 9.467], [5.483, 6.732, 12.074], [7.669, 3.462, 14.214], [9.949, 8.524, 10.928], [0.759, 10.161, 16.629], [5.09, 5.129, 13.07], [10.173, 1.306, 18.908]]}, "structure_after_r2SCAN": {"cell_angstrom": [10.5, 10.5, 28.0], "elements": "O Si O O O Si Si Si Si O O Si O O Si O O Si O O O Si O O O O O Si Si Si O O O O O Si O Si O Si O O O Si Si O O O Si Si O O Si O Si O O O O O O Si O O Si O O O O O O Si Hf O O Hf O Hf O Hf O O Hf O Hf O O O O O Hf Hf Hf O O Hf O O O Hf O Hf O Hf O O O O Hf Hf Hf Hf O Hf O O O Hf O O O O O Hf O Hf O O O O Hf O O O O Hf O O O O O Hf O O Li O O Li Li Li Sc Li Li O Sc O O O", "tags": "00010110100001111010110111100011010001011100000110011110100001100101011122221121112222111111222122112222111122111222211221212211111221112122221111111111111111", "positions_angstrom": [[9.705, 2.914, 5.352], [5.353, 4.503, 6.762], [2.316, 9.972, 5.876], [6.173, 3.966, 10.808], [0.91, 6.389, 7.692], [8.851, 4.963, 13.698], [5.037, 1.185, 11.683], [0.956, 6.766, 6.093], [2.526, 7.267, 11.404], [6.154, 0.969, 7.958], [7.594, 1.298, 5.79], [10.492, 2.656, 8.502], [0.578, 3.699, 7.406], [7.771, 8.877, 10.067], [5.109, 4.002, 12.074], [1.58, 7.423, 10.029], [2.315, 10.226, 10.26], [9.18, 1.547, 6.128], [5.375, 9.631, 9.753], [6.654, 5.392, 6.383], [1.162, 3.375, 11.684], [2.4, 10.176, 11.885], [1.204, 1.643, 8.88], [1.221, 0.433, 12.651], [9.162, 6.836, 10.406], [5.254, 2.46, 12.658], [9.573, 1.818, 12.117], [7.882, 5.614, 7.388], [3.874, 9.891, 6.413], [2.011, 6.292, 8.878], [7.997, 6.299, 13.628], [6.428, 6.42, 9.93], [5.508, 2.968, 6.245], [1.933, 5.914, 12.094], [10.183, 0.298, 5.779], [0.75, 9.684, 6.342], [4.953, 0.424, 5.71], [7.84, 7.271, 9.656], [9.308, 1.839, 7.727], [2.181, 4.526, 11.256], [10.258, 10.239, 10.203], [3.65, 3.96, 11.4], [0.666, 5.363, 5.27], [6.073, 1.426, 6.392], [3.725, 6.947, 6.575], [9.153, 5.271, 6.544], [5.13, 4.514, 8.383], [2.05, 4.891, 9.642], [10.05, 3.234, 11.477], [10.303, 4.247, 6.085], [4.221, 5.457, 6.118], [9.857, 3.259, 9.854], [1.024, 0.085, 9.309], [5.841, 5.685, 16.183], [6.324, 4.809, 9.481], [3.804, 10.355, 7.977], [6.493, 0.471, 11.576], [2.442, 7.147, 5.639], [4.506, 8.368, 6.338], [0.769, 9.697, 7.975], [0.193, 8.203, 5.876], [6.497, 9.447, 10.992], [6.359, 8.413, 12.16], [7.91, 7.113, 8.039], [4.909, 0.551, 8.927], [4.024, 7.161, 11.012], [7.689, 4.542, 8.61], [4.59, 1.578, 10.124], [3.37, 6.848, 8.172], [3.866, 0.22, 12.29], [9.349, 4.48, 12.186], [10.097, 0.506, 12.915], [1.451, 6.844, 22.291], [1.442, 2.841, 20.723], [1.45, 5.367, 20.908], [4.949, 1.59, 22.304], [10.08, 3.986, 19.135], [9.164, 2.569, 15.653], [3.2, 5.693, 22.724], [1.364, 3.25, 18.358], [5.308, 9.525, 16.902], [10.069, 5.037, 14.783], [6.698, 4.253, 21.197], [6.701, 0.441, 22.73], [1.447, 1.586, 22.303], [8.447, 10.62, 20.909], [4.262, 3.52, 16.81], [3.217, 4.12, 19.16], [6.86, 9.472, 19.066], [2.117, 8.578, 12.323], [4.703, 2.762, 18.532], [0.445, 6.273, 16.175], [8.449, 6.842, 22.294], [4.945, 8.09, 20.716], [1.449, 10.622, 20.902], [8.486, 8.164, 18.544], [3.197, 2.883, 22.678], [8.444, 2.843, 20.718], [10.633, 8.072, 15.096], [1.496, 10.56, 18.548], [6.701, 8.132, 22.671], [8.448, 1.591, 22.302], [4.95, 10.618, 20.915], [3.199, 4.251, 21.202], [6.457, 4.204, 19.026], [2.304, 6.262, 15.4], [8.275, 3.614, 17.106], [8.319, 9.12, 16.751], [6.698, 9.504, 21.199], [10.198, 9.507, 21.188], [6.916, 0.248, 16.934], [7.189, 5.358, 17.557], [10.129, 9.395, 19.097], [4.949, 6.837, 22.299], [3.192, 8.135, 22.669], [10.191, 2.887, 22.68], [8.444, 8.092, 20.709], [2.039, 6.972, 18.86], [7.161, 1.288, 15.33], [10.2, 5.698, 22.722], [4.948, 5.366, 20.908], [1.494, 5.325, 17.751], [10.199, 8.138, 22.659], [5.091, 8.416, 18.479], [4.945, 2.839, 20.718], [3.197, 9.504, 21.194], [3.099, 9.181, 19.076], [9.913, 0.773, 14.513], [8.999, 6.459, 17.482], [0.942, 7.808, 17.605], [10.082, 9.764, 15.94], [10.2, 0.443, 22.719], [6.699, 5.691, 22.722], [8.97, 1.055, 17.097], [2.854, 1.6, 18.476], [8.795, 2.416, 18.685], [3.194, 0.441, 22.722], [3.835, 6.845, 18.005], [8.448, 5.37, 20.906], [1.451, 8.092, 20.705], [6.696, 2.884, 22.673], [10.197, 4.255, 21.203], [6.673, 7.065, 18.514], [9.381, 9.564, 12.642], [6.473, 2.557, 14.285], [10.912, 2.975, 16.588], [6.508, 1.667, 18.292], [6.419, 5.673, 14.436], [7.796, 8.092, 13.384], [1.915, 7.81, 14.424], [3.818, 5.424, 16.498], [4.693, 7.792, 9.476], [5.523, 6.79, 12.105], [8.023, 3.656, 14.259], [9.93, 8.544, 11.045], [1.244, 10.378, 16.649], [5.322, 5.161, 13.085], [10.667, 1.551, 18.898]]}, "run_times": ["melt and quench of 2 cells with the learned potential PET-MAD, 64 runs (158 atoms): 2,094 to 6,253 s each on 4 vCPUs (AMD EPYC, Intel Xeon).", "r²SCAN relaxation, 127 runs (158 atoms): 86 to 1,004 s each on 16 vCPUs (AMD EPYC, Intel Xeon).", "HSE06 single point, 4 runs (158 atoms): 359 to 595 s each on 16 vCPUs (AMD EPYC, Intel Xeon)."]}